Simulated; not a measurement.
{"formula": "Ce3RuSn6", "space_group": "Cmcm", "property": "Mössbauer parameters", "of": {"nucleus": "119Sn"}, "method": {"name": "r²SCAN", "program": "dft", "known_error": "In our tests its isomer shifts missed 27 measured ones by 0.12 mm/s on average, and its splittings were typically a quarter off, and too large for tin(II)."}, "notes": ["The parameters are for atoms at rest. Velocities are for the γ ray of 23.87 keV. The splitting has the sign of eQVzz, for the excited level's tabulated quadrupole moment Q of −132 mb (Stone, IAEA, INDC(NDS)-0833, 2021). A site's number counts its element's sites in the structure's order.", "The hyperfine field rests on the calculated magnetic order, leaves out its orbital and dipolar parts, and isn't given as a value. At Sb in Pd₂MnSb it was 15% too large (Phys. Rev. C 13, OSTI 7362589).", "The isomer shift is against CaSnO₃ or SnO₂, from the density at the nucleus by a straight line that is fitted to the measured shifts of 27 sites. How well it ranks similar crystals hasn't been tested.", "Spin–orbit coupling is left out, which can move the gradients at and beside Ce and Sn. In our tests it moved some heavy elements' by next to nothing, and Bi's in Bi₂Se₃ by over half.", "The gradients are those of the magnetic state, whose order, uneven filling of the orbitals or slight distortion can give a site a gradient or an asymmetry that the structure's symmetry forbids.", "Where the asymmetry is near 1, the signs and Vzz's axis say little.", "The remaining notes are on the crystal's structure and ground state.", "r²SCAN leaves the 4f electron of trivalent Ce at the Fermi level, which can make an insulator a metal. A partly filled 4f shell has several states in r²SCAN, and a calculation can end in one that is up to 0.1 eV per atom above the lowest.", "r²SCAN can give a metal moments that are too large, or that the real one lacks, and can choose the wrong order."], "caution": "The crystal's structure or ground state is in some doubt; see the notes after the results.", "structure": {"cell": {"a": 4.705, "b": 16.986, "c": 13.388}, "sites": [["Ce", "4c", 0, 0.1026, 0.25], ["Ce", "8f", 0, 0.1022, 0.594], ["Ru", "4c", 0, 0.3024, 0.25], ["Sn", "4c", 0, 0.4577, 0.25], ["Sn", "4c", 0, 0.7336, 0.25], ["Sn", "8f", 0, 0.2452, 0.0681], ["Sn", "8f", 0, 0.4331, 0.5776]], "relaxed_in": "r²SCAN", "starting_structure": "a calculated one from the Materials Project"}, "values": {"sites": {"Sn1": {"isomer_shift_mm_per_s": 1.88, "quadrupole_splitting_mm_per_s": -1.37, "Vzz_1e21_V_per_m2": 15.5, "asymmetry": 0.62, "Vzz_axis": "along c", "contact_hyperfine_field_T": null}, "Sn2": {"isomer_shift_mm_per_s": 2.05, "quadrupole_splitting_mm_per_s": -2.88, "Vzz_1e21_V_per_m2": 34.5, "asymmetry": 0.18, "Vzz_axis": "along c", "contact_hyperfine_field_T": null}, "Sn3": {"isomer_shift_mm_per_s": 2.08, "quadrupole_splitting_mm_per_s": 2.11, "Vzz_1e21_V_per_m2": -25.1, "asymmetry": 0.31, "Vzz_axis": "at 18° to its shortest bond (to Ru)", "contact_hyperfine_field_T": null}, "Sn4": {"isomer_shift_mm_per_s": 2.21, "quadrupole_splitting_mm_per_s": 1.66, "Vzz_1e21_V_per_m2": 17.3, "asymmetry": 0.99, "contact_hyperfine_field_T": null}}, "mean_isomer_shift_mm_per_s": 2.08}, "ground_state": {"method": "r²SCAN", "program": "dft", "energy_above_hull_meV_per_atom": 0, "magnetic_order": "antiferromagnetic", "kind_of_order_is_decided_in_this_method": false}, "notes_on_the_results": {"notes": ["At Sn1 the calculation gives a contact hyperfine field of size 0.4 T.", "At Sn2 the calculation gives a contact hyperfine field of size 0.3 T.", "At Sn3 the calculation gives a contact hyperfine field of size 0.1 T.", "At Sn4 the asymmetry is so near 1 that the quadrupole splitting and Vzz have no sign.", "At Sn4 the calculation gives a contact hyperfine field of size 0.4 T.", "By Löwdin's projections, Sn2's valence shell holds 1.41 s and 2.58 p electrons, of which the p orbital along the axis of Vzz holds 0.65 electrons, and the two across it 0.96 each on average; Sn3's valence shell holds 1.40 s and 2.64 p electrons, of which the p orbital along the axis of Vzz holds 1.03 electrons, and the two across it 0.81 each on average; Sn4's valence shell holds 1.46 s and 2.73 p electrons, of which the p orbital along the axis of Vzz holds 0.78 electrons, and the two across it 0.97 each on average. These counts move charge from anions to cations, so they compare only between sites with like neighbours, and to about 0.03 electron. In our tests such counts followed large changes of a gradient, but not always those of about 10%. In a few test crystals an s electron was worth about +3.6 mm/s of shift, and a p electron −0.4.", "The remaining notes are on the crystal's structure and ground state.", "The magnetic order is undecided, since the lowest states are too close to rank with confidence."]}, "run_times": {"this_property": ["r²SCAN single point with electric field gradients, 2 runs (40 atoms, spin-polarised): 14 min (60 k-points) and 27 min (100 k-points) on 16 vCPUs (AMD EPYC).", "r²SCAN single point (40 atoms, 96 k-points, spin-polarised): 30 min on 16 vCPUs (AMD EPYC).", "Together these used 19 vCPU-hours."]}}